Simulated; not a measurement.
{"formula": "CaSb", "space_group": "P-62m", "property": "optical response and colour of a metal", "method": {"name": "r²SCAN+rVV10", "program": "dft", "known_error": "In our tests on 21 metals, its reflectance near 633 nm missed the measured one by 4 percentage points in the median, but by 19 to 28 in copper, TiN and AuAl₂, and in an earlier test by 38 in VN."}, "notes": ["The spectrum is that of independent particles, without local fields or spin–orbit coupling. The free electrons' damping isn't calculated, but taken as 0.1 eV. The transitions between bands are smeared by 0.1 eV, and their lifetimes, which would smooth peaks and dips, are left out.", "The lowest plasmon is taken as the first energy at which ε₁ rises through zero with an ε₂ under 2, or under 5 if that zero is sharp. The strongest peak of energy loss can lie far higher. Over 8 eV ε₁ often grazes zero, so the plasmon can be many eV wide, and another zero could have counted. Its energy hasn't been tested against measurement."], "caution": "Some of these results are doubtful; see the notes after them.", "values": {"unscreened_plasma_energy_of_free_electrons_eV": 3.17, "least_unscreened_plasma_energy_over_polarisations_eV": 1.17, "polarisation_of_plasmon_and_onset": "along c", "lowest_plasmon_eV": 12.37, "interband_onset_eV": 0.35, "reflectance_percent": {"450 nm": 42, "550 nm": 37, "633 nm": 40, "650 nm": 41}, "permittivity_at_633_nm": {"ε1": 2.8, "ε2": 3.3}, "dip_in_reflectance": {"wavelength_nm": 580, "reflectance_percent": 36}, "interband_ε2": {"0.5 eV": 2.3, "0.75 eV": 10, "1 eV": 8.0, "1.25 eV": 8.1, "1.5 eV": 13, "2 eV": 3.2, "3 eV": 5.1, "5 eV": 10}, "colour_CIELAB": {"L*": 68, "a*": 2, "b*": -4, "C*": 5}, "sunlight_absorbed_by_an_opaque_piece_percent": 62, "daylight_through_a_10_nm_film_percent": 54, "width_of_hyperbolic_range_eV": 0.39, "absorption_of_a_small_sphere_in_water_um2_per_um3": {"400 to 700 nm": 12, "700 to 1350 nm": 1.7}, "mean_interband_ε2_from_800_to_2500_nm": 9.1}, "structure": {"cell": {"a": 8.354, "c": 6.381}, "sites": [["Ca", "3f", 0.3252, 0, 0], ["Ca", "3g", 0.6552, 0, 0.5], ["Sb", "2e", 0, 0, 0.2723], ["Sb", "4h", "1/3", "2/3", 0.2391]], "relaxed_in": "r²SCAN+rVV10", "starting_structure": "a guess, made by putting other elements into another crystal's structure, and relaxing or resizing it with learned potentials"}, "ground_state": {"method": "r²SCAN+rVV10", "program": "dft", "energy_above_hull_meV_per_atom": 0, "magnetic_order": "none"}, "notes_on_the_results": {"notes": ["A reflectance is a flat surface's at normal incidence, and the colour is that of its mirror reflection in daylight. They and ε are means over polarisations. The film is free-standing, and the sunlight is AM1.5G. The sphere is far smaller than the wavelength, and a value for a range is a mean over photon energy. The dip is the lowest clear local minimum from 390 to 750 nm, and its place is only rough.", "The crystal is so anisotropic that the film is calculated from the whole tensor of ε, and not from its mean. The film's value is the daylight that passes through flat grains which are much wider than the wavelength, averaged over all their orientations, for unpolarised light that falls face on. A single crystal 10 nm thick would pass 48 to 73%, depending on its orientation. A film whose grains are far smaller than its thickness would pass 50%, by Bruggeman's effective medium. We haven't tested either model of the grains against a measured film, and grains of a size between them can give a value outside both.", "The free electrons' plasma energy is 3.17 eV (1.2 across c and 5.2 along c). The plasmon is given for light polarised along c, where the crystal conducts best. That polarisation's ε₁ first rises through zero at 1.17 eV, but with an ε₂ of 20 that is too damped to count as a plasmon. The lowest zero that is sharp, or has little loss, is the plasmon at 12.37 eV. By axis, the lowest plasmons are: 0.45 eV across c and none under 8 eV (a zero at 1.17 eV is too damped) along c.", "Up to 8 eV, the mean ε₂ of the transitions between bands has 6 peaks, of which the lowest in energy and the most prominent are 11 at 0.8 eV, 18 at 1.4 eV, 13 at 3.8 eV and 11 at 4.8 eV. For light polarised along c, the ε₂ of the transitions between bands first reaches 1 at 0.35 eV. A clear window, in which it stays under 1 just above the plasmon, is looked for only where the plasmon lies under 5 eV.", "At 633 nm, by axis, ε is 9.1 + 0.80i across c and −9.8 + 8.4i along c. Depending on the polarisation, it reflects 25% across c and 70% along c, a contrast of 44 points by the unrounded values.", "The absorption of a small sphere of it in water has no strong, clear peak between 0.5 and 5 eV, but rises to 56 μm² per μm³ by 5 eV. The sphere's plasmon needs ε₁ near −3.5 and a small ε₂.", "From 1.60 eV to 1.99 eV the crystal is hyperbolic: ε₁ is negative for one polarisation and positive for another, and in both larger in size than ε₂. The loss matters least at 1.84 eV, where ε is 8.7 + 0.59i across c and −15 + 11i along c. Its lower end is set by the negative ε₁, and just beyond it ε is −25 + 25i along c. Its upper end is set by the negative ε₁, and just beyond it ε is −8.0 + 8.3i along c.", "Its free electrons move almost only along one direction. Such a metal often opens a gap by a Peierls distortion, which needs a larger cell or less symmetry than the relaxation allows."]}, "run_times": {"this_property": ["r²SCAN+rVV10 single point with independent-particle optics (12 atoms, 189 k-points, 208 bands, k·p interpolation between the k-points): 3.5 min on 4 vCPUs (AMD EPYC)."]}}